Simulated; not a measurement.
{"formula": "CaPbHgCl6", "space_group": "P-31c", "property": "orbital make-up of the electronic states", "method": {"name": "r²SCAN+rVV10, with Löwdin's projections of the states", "program": "our DFT code", "known_error": "In our tests on 61 crystals, our DFT code and VASP agreed within 0.05 eV on a centre and 1 point on a share nine times in ten, but another choice of orbitals often changes a share by 10 to 60% of itself, and typically moves a centre by 0.1 eV, or by 0.3 for an early metal's d and 0.7 for a metal's p."}, "notes": ["Our DFT code projects the states on free atoms' orbitals, made orthogonal by Löwdin's method, and our own script averages over energy, so counts and shares are approximate.", "A shell's centre is the mean energy of the middle 80% of its filled states, over all its element's atoms, and its marks are the means around their 10% and 90% points. Its count includes its share of the bonds, so a formally empty shell has one too.", "Energies are from the valence-band top, and states are counted down to −17 eV. A shell may have gaps between its marks, so its centre is a mean and needn't be a level. Weight in a distant band can pull a mark far out, and the centre too.", "The shares of the highest filled and the lowest empty state are means over any states that are degenerate with them. Those within 0.3 eV can differ, since a flatter band nearby can outweigh that state.", "The empty d shell of Ca is projected on for the shares, and not for the counts.", "The d shell of Ca is wide enough to take in part of the neighbours' states, so its weight in the filled states can be too high.", "These states are calculated without spin–orbit coupling, which would split Hg 5d and Pb 6p.", "The remaining notes are on the crystal's structure and ground state.", "Without spin–orbit coupling, the gap in r²SCAN+rVV10 of a halide of Tl or Pb is typically about 10% too narrow.", "With spin–orbit coupling a gap in r²SCAN+rVV10 is usually too narrow, so it needn't be nearer the real one than the gap without."], "caution": "Some of these results are doubtful; see the notes after them.", "structure": {"cell": {"a": 6.874, "c": 12.412}, "sites": [["Ca", "2c", "1/3", "2/3", 0.25], ["Pb", "2b", 0, 0, 0], ["Hg", "2d", "2/3", "1/3", 0.25], ["Cl", "12i", 0.0058, 0.3544, 0.6276]], "relaxed_in": "r²SCAN+rVV10", "starting_structure": "a calculated one from the Alexandria database"}, "values": {"filled_shells": {"Pb 6s": {"electrons_per_atom": 2.0, "centre_eV": -5.96, "lower_mark_eV": -7.6, "upper_mark_eV": -0.5}, "Pb 6p": {"electrons_per_atom": 1.2, "centre_eV": null, "lower_mark_eV": null, "upper_mark_eV": -1.7}, "Hg 5d": {"electrons_per_atom": 10.0, "centre_eV": -5.39, "lower_mark_eV": -5.7, "upper_mark_eV": -3.6}, "Cl 3p": {"electrons_per_atom": 5.6, "centre_eV": -1.83, "lower_mark_eV": -3.6, "upper_mark_eV": -0.8}}, "shares_within_0.3_eV_of_the_valence_band_top_percent": {"Cl 3p": 77, "Pb 6s": 13, "Hg 5d": 7, "Ca 3d": 1, "Pb 6p": 1, "the rest": 1}, "shares_within_0.3_eV_of_the_conduction_band_bottom_percent": {"Cl 3p": 26, "Pb 6p": 13, "Ca 3d": 2, "the rest": 58}, "shares_of_the_highest_filled_state_percent": {"Cl 3p": 77, "Pb 6s": 14, "Hg 5d": 8, "the rest": 1}, "shares_of_the_lowest_empty_state_percent": {"Cl 3p": 23, "Pb 6p": 19, "Ca 3d": 2, "the rest": 56}}, "ground_state": {"method": "r²SCAN+rVV10", "program": "our DFT code", "energy_above_hull_meV_per_atom": 49, "magnetic_order": "none"}, "notes_on_the_results": {"notes": ["Part of Pb 6p lies far down, among the s bands, which pull its lower mark down to −14.2 eV, and can pull its centre too, which comes out at −4.69 eV, so neither is given as a value.", "The rest of the states lies in shells that aren't named, such as most elements' outer s, or in no orbital, as between the atoms. At the conduction-band bottom it is so large that the named shells are a poor description. Most metals' empty p shells aren't projected on, so their neighbours' counts and shares take in part of that weight."]}, "run_times": {"this_property": ["Our DFT code, r²SCAN+rVV10 single point with density of states, 2 runs (18 atoms, 75 k-points, 500-point k-mesh for the density of states): 14 to 40 s each on 16 vCPUs.", "Of these, the runs added for the analysis of the shells (methods run: r²SCAN+rVV10) used 11 vCPU-minutes.", "Of these, the runs added for the analysis of the band edges (methods run: r²SCAN+rVV10) used 3.7 vCPU-minutes.", "A calculation may also rest on runs that weren't added for it."]}}